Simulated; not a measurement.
{"formula": "NaCmSe2", "space_group": "R-3m", "property": "band gap", "method": {"name": "HSE06, without phonons or spin–orbit coupling, but for the values that name the coupling", "program": "dft", "known_error": "We have no test on such magnets, and in our tests on four magnetic dioxides of actinides HSE06 missed the measured gap by 0.3 eV on average."}, "notes": ["Whether the gap is direct is judged in the zone of the magnetic cell, which is twice as large as the crystal's primitive cell and folds its bands.", "That is with the moments along c, and is only an estimate, since a magnet's band edges may be other states in the two methods.", "The remaining notes are on the crystal's structure and ground state.", "Nearly all the compounds of Cm from which the hull is built are copies of like elements' compounds, so a missing competing phase is likelier than usual.", "r²SCAN+rVV10 can choose the wrong magnetic order, or give one to a crystal that really has none."], "structure": {"cell": {"a": 4.195, "c": 20.612}, "sites": [["Na", "3a", 0, 0, 0], ["Cm", "3b", 0, 0, 0.5], ["Se", "6c", 0, 0, 0.2458]], "relaxed_in": "r²SCAN+rVV10", "starting_structure": "a guess, made by putting other elements into another crystal's structure, with its cell estimated from like compounds, by learned potentials and a fit to DFT's volumes"}, "values": {"band_gap_eV": 2.62, "gap_type": "direct", "least_direct_gap_eV": 2.62, "band_gap_with_spin_orbit_eV": 2.4}, "ground_state": {"method": "r²SCAN+rVV10", "program": "dft", "energy_above_hull_meV_per_atom": 0, "band_gap_eV": 2.18, "band_gap_with_spin_orbit_eV": 1.96, "magnetic_order": "antiferromagnetic"}, "notes_on_the_results": {"notes": ["The gap with spin–orbit coupling is HSE06's, less the 0.22 eV that the coupling takes from the gap in r²SCAN+rVV10 on this structure."]}, "run_times": {"this_property": ["HSE06 single point with band energies (8 atoms, 45 k-points, bands at 8 k-points, spin-polarised): 4.2 min on 16 vCPUs (Intel Xeon).", "PBEsol+U single point (8 atoms, 12 k-points, spin-polarised): 7 s on 4 vCPUs (Intel Xeon).", "HSE06 single point (8 atoms, 45 k-points, spin-polarised): 75 s on 16 vCPUs (Intel Xeon).", "Together these used 87 vCPU-minutes."]}}